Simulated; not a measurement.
{"formula": "NiHfTe", "space_group": "Cmcm", "property": "relaxed structure and formation energy", "method": {"name": "r²SCAN+rVV10", "program": "dft", "known_error": "On layered crystals in our tests, it missed measured formation enthalpies by 0.08 eV per atom and volumes by 1.9% on average. Its competing phases and elements may have used any of our builds. Put on one zero, their energies agreed within 0.13 meV per atom in nine of ten, but about one magnetic run in fifty ended in another state."}, "notes": ["A learned potential took the relaxation's first steps, and DFT finished it. No distortion of lower symmetry was looked for, except any that an order of spins or orbitals brings, so the crystal may be unstable against one.", "The values with spin–orbit coupling rest on a further run, with no atom moved. All the others leave it out.", "The hull is built from a list of measured and predicted phases of these elements, in the same method. Most of those were relaxed by a learned potential and then loosely by DFT, which in a few left the potential's cell as it was.", "In our tests the cohesive energies of 22 transition metals missed by 0.4 eV per atom on average, and a compound carries its elements' errors in proportion.", "The states at the Fermi level are averaged over about 0.1 eV.", "Our list of phases has no other structure of this formula, so none was compared."], "values": {"formation_energy_eV_per_atom": -0.634, "energy_above_hull_meV_per_atom": 108, "cohesive_energy_eV_per_atom": 5.33, "band_gap_eV": 0.0, "states_at_fermi_level_per_eV_per_atom": 0.51, "unenhanced_sommerfeld_coefficient_mJ_per_K2_per_mol_of_atoms": 1.2, "density_g_per_cm3": 9.57, "volume_Å3_per_atom": 21.1, "magnetic_order": "none", "formation_energy_with_spin_orbit_eV_per_atom": -0.631, "band_gap_with_spin_orbit_eV": 0.0, "states_at_fermi_level_with_spin_orbit_per_eV_per_atom": 0.51, "dimensions_of_bonding": 2, "is_polar": false, "nearest_neighbours_Å": {"Ni–Ni": 2.38, "Ni–Te": 2.51, "Ni–Hf": 2.65}, "neighbours": {"Ni": "2 Ni at 2.38 Å, 1 Te at 2.51 Å and 6 Hf (2 at 2.65 and 4 at 2.70 Å)", "Hf": "6 Ni (2 at 2.65 and 4 at 2.70 Å), 4 Te at 3.14 Å and 4 Hf (2 at 3.35 and 2 at 3.42 Å)", "Te": "1 Ni at 2.51 Å and 4 Hf at 3.14 Å"}, "lowest_mixture_of_other_formulas": [{"formula": "HfTe2", "space_group": "P-3m1", "share_of_atoms": 0.5, "formation_energy_eV_per_atom": -0.981, "structure_is_from": "the Materials Project"}, {"formula": "HfNi3", "space_group": "R-3m", "share_of_atoms": 0.333, "formation_energy_eV_per_atom": -0.505, "structure_is_from": "the Materials Project"}, {"formula": "HfNi", "space_group": "Cmcm", "share_of_atoms": 0.167, "formation_energy_eV_per_atom": -0.501, "structure_is_from": "the Materials Project"}], "energy_above_that_mixture_meV_per_atom": 108}, "structure": {"cell": {"a": 3.351, "b": 19.064, "c": 3.963}, "sites": [["Ni", "4c", 0, 0.0345, 0.25], ["Hf", "4c", 0, 0.4268, 0.25], ["Te", "4c", 0, 0.166, 0.25]], "relaxed_in": "r²SCAN+rVV10", "before_relaxation": {"source": "a calculated one from the Alexandria database", "space_group": "Cmcm", "cell": {"a": 3.413, "b": 19.843, "c": 3.957}, "sites": [["Ni", "4c", 0, 0.0337, 0.25], ["Hf", "4c", 0, 0.4285, 0.25], ["Te", "4c", 0, 0.1612, 0.25]]}}, "notes_on_the_results": {"notes": ["Through its 4 Te, Hf shares edges with 4 Hf, and corners with 4 Hf (Hf–Te–Hf 111°). That count leaves out Ni.", "The strongest bonds, judged by their lengths, form layers, and the shortest contact between those is Te–Te at 4.12 Å.", "The formation energy is relative to ferromagnetic fcc Ni, hcp Hf and trigonal Te.", "No lower state came from starting with parallel or opposed spins."]}, "run_times": {"relaxation_and_ground_state": ["The learned potential PET-OMat, first guess at the structure, which DFT may not use (6 atoms): 8 s on 4 vCPUs (Intel Xeon).", "r²SCAN+rVV10 single point, 7 runs (6 atoms): from 12 s (384 k-points, light settings) to 56 s (336 k-points, spin-polarised, light settings) on 4 vCPUs (AMD EPYC), summing to 2.6 min.", "r²SCAN+rVV10 single point, 4 runs (12 atoms, spin-polarised, light settings): from 13 s to 34 s (both of those: 168 k-points) on 16 vCPUs, summing to 90 s.", "r²SCAN+rVV10 relaxation, 2 runs (6 atoms, 8 steps): 13 s (384 k-points) and 19 s (720 k-points) on 16 vCPUs (AMD EPYC).", "r²SCAN+rVV10 single point with band energies (6 atoms, 400 k-points, bands at 292 k-points): 9 s on 16 vCPUs (AMD EPYC).", "r²SCAN+rVV10 single point with density of states (6 atoms, 216 k-points, 1,728-point k-mesh for the density of states): 10 s on 16 vCPUs (AMD EPYC).", "r²SCAN+rVV10+SOC single point with density of states (6 atoms, 216 k-points, 1,728-point k-mesh for the density of states): 26 s on 16 vCPUs (AMD EPYC).", "Together these used 56 vCPU-minutes."]}}